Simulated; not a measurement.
{"formula": "KSn(C2O4)F", "space_group": "P2_1/c", "property": "lattice thermal conductivity", "of": {"temperature_K": 300}, "method": {"name": "the phonons' Boltzmann equation with three-phonon, four-phonon and isotope scattering, and wave-like tunnelling between branches, on forces from r²SCAN+rVV10", "program": "The DFT code, phono3py 4.13 and FourPhonon 1.3, with our own scripts for the force constants", "known_error": "In our tests near 300 K, some in PBEsol, crystals that were too anharmonic for this method or had imaginary modes came out at 0.3 to 4 times the measured value."}, "notes": ["Wavevectors q are in the reciprocal axes of the conventional cell.", "The values leave out spin–orbit coupling.", "The remaining notes are on the crystal's structure and ground state.", "The gap in r²SCAN+rVV10 is typically 20 to 30% too narrow, by our tests."], "caution": "Some of these results are doubtful; see the notes after them.", "values": {"conductivity_W_per_m_K": null}, "structure": {"cell": {"a": 7.683, "b": 9.52, "c": 7.6, "beta": 112.05}, "sites": [["K", "4e", 0.1159, 0.3218, 0.416], ["Sn", "4e", 0.3512, 0.6839, 0.4534], ["C", "4e", 0.256, 0.517, 0.0513], ["C", "4e", 0.2929, 0.502, 0.8649], ["O", "4e", 0.2307, 0.0873, 0.6334], ["O", "4e", 0.2572, 0.6448, 0.1071], ["O", "4e", 0.3248, 0.1139, 0.3125], ["O", "4e", 0.2877, 0.6188, 0.7782], ["F", "4e", 0.0764, 0.627, 0.3664]], "relaxed_in": "r²SCAN+rVV10", "starting_structure": "a measured one from the Crystallography Open Database"}, "ground_state": {"method": "r²SCAN+rVV10", "program": "dft", "energy_above_hull_meV_per_atom": 126, "magnetic_order": "none"}, "notes_on_the_results": {"notes": ["The conductivity isn't settled, since the calculation gives its phonons a mean width of 12.2% of their frequencies, which is too wide for the method, whose limit is 8%. That width may be the method's error, since the crystal has stiff bonds, with phonons up to 1742 cm⁻¹, and where such bonds swing, as in a molecular ion, this method can overstate four-phonon scattering. Without four-phonon scattering, whose calculated rates are unsure once they are so high, the mean width would be 4.6%. The fitted force constants give no imaginary phonon.", "Much of the heat would pass by tunnelling between modes, which this method overestimates in a crystal of weakly bound layers, chains or molecules. The solution itself came to 0.67 W/(m K), as a mean over directions. That and the figures below may be far off, and count as no values. In our tests, crystals that were too anharmonic mostly came out at 0.4 to 0.9 times their measured conductivities, but CuI at 4 times. The force constants were fitted to the forces in 70 randomly displaced supercells, with Born charges found by perturbation theory with r²SCAN.", "By direction, the solution came to 0.54 W/(m K) along a, 0.64 along b and 0.91 along c, and its principal values are 0.45, 0.64 and 0.91. The lowest lies 5° from the normal to b and c. The lowest isn't settled, since much of it is tunnelling between modes, which this method overestimates across weakly bound layers or chains.", "The heat capacity is 2.00 MJ/(m³ K). In displacements as large as classical thermal motion's, the cubic forces are 14% of the harmonic ones. The strongest bonds set that figure, which says little of a loosely held atom. Over all the modes, most of which carry little heat, the phonons' widths are on average 12.2% of their frequencies, and would be 4.6% without four-phonon scattering. Four-phonon collisions make 38% of the scattering of those that carry the heat.", "Half of the heat is carried by phonons below 37 cm⁻¹, and nine tenths below 150, in a spectrum that reaches 1742 and whose widest gap runs from 901 to 1270. Half is carried by free paths of over 3.7 nm, in modes that hold 1.3% of the heat capacity. Half is carried by phonons that are faster than 1.8 km/s, and half by those that live longer than 1.9 ps. These medians follow whichever modes still carry the heat, so more scattering can raise them.", "By frequency, in steps of 25 cm⁻¹ from zero, the shares of the heat are 25, 47, 11, 3, 2, 2, 2, 1, 1 and 2%, with 4% above 250. By branch, counted from the lowest at each wavevector, the first 6 carry 25, 25, 9, 11, 6 and 3%, and the other 102 together 21%.", "These are the 8 modes with the largest shares of the heat on this mesh of 125 wavevectors, each with its number of equivalent wavevectors, its frequency, speed and lifetime, and their joint share: branch 2 at q = (1/5, 0, −1/5), ×2, 23 cm⁻¹, 2.2 km/s, 7.9 ps, 3.1%; branch 2 at q = (1/5, 0, 0), ×2, 11 cm⁻¹, 1.3 km/s, 24 ps, 3.0%; branch 1 at q = (1/5, 0, −1/5), ×2, 21 cm⁻¹, 2.2 km/s, 7.3 ps, 2.9%; branch 2 at q = (0, 0, 1/5), ×2, 21 cm⁻¹, 2.2 km/s, 6.7 ps, 2.6%; branch 1 at q = (0, 0, 1/5), ×2, 18 cm⁻¹, 2.2 km/s, 6.1 ps, 2.4%; branch 2 at q = (0, 1/5, 1/5), ×4, 28 cm⁻¹, 2.4 km/s, 3.2 ps, 2.3%; branch 1 at q = (1/5, 1/5, −1/5), ×4, 22 cm⁻¹, 2.1 km/s, 3.8 ps, 2.2%; branch 2 at q = (1/5, 1/5, −1/5), ×4, 30 cm⁻¹, 2.3 km/s, 3.1 ps, 2.1%. The modes nearest Γ also stand for the longer waves that the mesh misses, so their shares, and those of the lowest frequencies, depend on the mesh. The four-phonon rates are sampled at random, so the lifetime and share of a mode that is scattered mostly that way can be far off.", "It would be 40% higher without four-phonon scattering, the same with one isotope of each element, and the same by relaxation times, which treat every collision as resisting the flow. Tunnelling between modes gives 52% of it, or 0.34 W/(m K), which is left out of the shares of the heat above. Our own correction for the longest sound waves, which phono3py's mesh samples poorly, gives 8% of the conductivity. In grains of 100 nm, whose walls scatter every phonon, it is 0.65 W/(m K), or 97% as much. That includes 0.34 W/(m K) of tunnelling, which was calculated again with the walls' scattering added to the modes' widths. Of the heat in those grains, tunnelling aside, half is carried below 38 cm⁻¹ and nine tenths below 157, and the lowest three branches carry 58%. Tunnelling isn't calculated again for the mean values without four-phonon scattering and with one isotope of each element, but is held at 0.34 W/(m K).", "By the fitted force constants, the lowest optical mode at Γ is 27 cm⁻¹, with 79% of its kinetic energy on Sn; and the lowest mode of the waves that double the cell, at q = (1/2, 0, 0), is 19 cm⁻¹, moving the atoms mostly along c, with 57% of its kinetic energy on Sn, 18% on O and 11% on K. Under 40 cm⁻¹ the fit can be off by tens of cm⁻¹, and can hide a weak instability. A mode can be low because its atoms are heavy, so these shares needn't show which atom is held most loosely.", "At 300 K its phonons are strongly damped. Heat then also shifts their frequencies, which is left out, and can change the value by a third or more. The widths and the four-phonon share may be too high, and the conductivity too low, since the crystal has stiff bonds, with phonons up to 1742 cm⁻¹, and where such bonds swing, as in a molecular ion, this method can overstate four-phonon scattering.", "A separate calculation of its harmonic spectrum, by frozen waves, found no imaginary mode at its own wavevectors.", "The remaining notes are on the crystal's structure and ground state.", "Its volume ends 7% smaller than in the measured structure from which it began. The calculation leaves out thermal and zero-point expansion."]}, "run_times": {"this_property": ["Drawing of randomly displaced supercells: 4 s on 4 vCPUs (AMD EPYC).", "r²SCAN+rVV10 single point, 74 runs: from 8 s (108 atoms, 1 k-point) to 50 s (180 atoms, 4 k-points) on 16 vCPUs (AMD EPYC), summing to 23 min.", "r²SCAN DFPT permittivity and Born charges with their ground state (36 atoms, 45 k-points, further k-points of its own for the field's response): 32 s on 16 vCPUs (AMD EPYC).", "phono3py and FourPhonon, phonon Boltzmann transport with three-phonon scattering and randomly sampled four-phonon processes, after a fit of force constants to given forces (36 atoms, 125 three-phonon q-points): 15 min on 16 vCPUs (AMD EPYC).", "Together these used 10 vCPU-hours."]}}